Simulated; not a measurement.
{"formula": "LuNb3(PO4)6", "space_group": "R3", "property": "spin–orbit splittings at the band edges", "method": {"name": "r²SCAN with spin–orbit coupling", "program": "dft", "known_error": "In our tests on 11 semiconductors with no atom heavier than tellurium, r²SCAN's split-off energies were typically 5% under the measured ones (in Carrier and Wei, arXiv:cond-mat/0403409), while its gaps are usually too narrow, and its spin splittings have had only one test against measurement (Sakano et al., arXiv:1205.3005)."}, "notes": ["The bands, and so the gap, were made self-consistent with spin–orbit coupling, with no atom moved.", "r²SCAN puts lutetium's filled 4f level too high, so it may form the valence top here or mix into it, where a real crystal's doesn't.", "Coordinates of k are in the reciprocal axes of the conventional cell.", "The remaining notes are on the crystal's structure and ground state.", "In a wide-gap oxide of Ti, V, Nb, Ta, Mo or W, the gap in r²SCAN is typically 0 to 15% below the measured edge of absorption, by our tests."], "structure": {"cell": {"a": 8.76, "c": 22.382}, "sites": [["Lu", "3a", 0, 0, 0.0002], ["Nb", "3a", 0, 0, 0.221], ["Nb", "3a", 0, 0, 0.5028], ["Nb", "3a", 0, 0, 0.7208], ["P", "9b", 0.0488, 0.3818, 0.7789], ["P", "9b", 0.066, 0.6825, 0.2789], ["O", "9b", 0.0079, 0.1945, 0.4577], ["O", "9b", 0.0277, 0.8361, 0.2719], ["O", "9b", 0.0536, 0.2203, 0.0593], ["O", "9b", 0.0516, 0.2073, 0.7688], ["O", "9b", 0.1573, 0.7242, 0.617], ["O", "9b", 0.1594, 0.4705, 0.8355], ["O", "9b", 0.1678, 0.6884, 0.2225], ["O", "9b", 0.1873, 0.724, 0.3339]], "relaxed_in": "r²SCAN", "starting_structure": "a guess, made by putting other elements into another crystal's structure, and relaxing or resizing it with learned potentials"}, "values": {"r²SCAN_gap_without_the_coupling_eV": 3.45, "r²SCAN_gap_with_the_coupling_eV": 3.1, "valence_top_at": "near k = (0.17, −0.08, 1.5)", "conduction_bottom_at": "near k = (0.29, −0.21, 0.44)", "valence_spin_splitting_meV": 5, "valence_spin_splitting_coefficient_α_eV_Å": "under 0.05", "conduction_spin_splitting_meV": 24}, "ground_state": {"method": "r²SCAN", "program": "dft", "energy_above_hull_meV_per_atom": 0, "magnetic_order": "none"}, "notes_on_the_results": {"notes": ["Without the coupling, neither edge is a threefold level that lies clear of the other bands, so no split-off energy is given.", "Spins at the valence edge: the band's two branches lie 5.4 meV apart. The edge lies 0.120 Å⁻¹ from the zone-boundary point k = (0, 0, 1.5), where time reversal makes them meet, and under 1 meV higher than the band there. Near that point they have no splitting that is linear in k, or one with a coefficient under 0.05 eV Å. The fit gives about 0.020, which is too small to be resolved here.", "Spins at the conduction edge: the band's two branches lie 24 meV apart. The edge is a valley away from the k-points at which time reversal makes them meet, so it has no linear coefficient. Of such points the band comes nearest to the edge at the zone-boundary point k = (0, 0, 1.5), 0.5 meV higher, near which its branches part by 2αk, with α of 0.06 eV Å across [0 0 1] and next to nothing along it."]}, "run_times": {"this_property": ["r²SCAN+SOC single point with band energies (34 atoms, 25 k-points, with a search for the band edges over many further k-points): 63 s on 16 vCPUs (AMD EPYC)."]}}